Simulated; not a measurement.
{"formula": "Rb2HfF6", "space_group": "P-3m1", "property": "infrared spectrum", "method": {"name": "r²SCAN, from the harmonic vibrations at Γ and the Born charges", "program": "dft", "known_error": "In our tests of r²SCAN on 200 measured infrared and Raman lines of 41 crystals, half of the frequencies were within 1.6% and nine in ten within 7%, soft ones worst, but no intensity was compared with a measurement."}, "notes": ["By symmetry, the optical modes are 3A1g + 4Eg, seen in Raman spectra alone; 3A2u + 4Eu, seen in infrared spectra alone; and A1u + A2g, seen in neither.", "Only a few kinds of bond are examined in naming a mode's motion, so it may also stretch others.", "The lines are at their harmonic, transverse frequencies. Stability away from Γ wasn't calculated. Intensities are areas, averaged over directions and for a mole of the formula as it's written. A relative one has the largest as 100, and is null where symmetry forbids the line. Brackets give the direction of the field that is absorbed. Only the main shares of the kinetic energy are given.", "The values leave out spin–orbit coupling.", "The remaining notes are on the crystal's structure and ground state.", "The gap of a halide in r²SCAN is typically 25 to 35% too narrow, by our tests."], "structure": {"cell": {"a": 6.106, "c": 4.773}, "sites": [["Rb", "2d", "1/3", "2/3", 0.3032], ["Hf", "1a", 0, 0, 0], ["F", "6i", 0.1584, 0.8416, 0.7698]], "relaxed_in": "r²SCAN", "starting_structure": "a measured one from the Crystallography Open Database"}, "values": {"infrared_active_lines": 7, "strongest_line_cm-1": 478, "its_intensity_km_per_mol": 816, "total_intensity_km_per_mol": 1814, "highest_polar_longitudinal_frequency_cm-1": 546, "lines": [{"frequency_cm-1": 47, "symmetry": "A2g", "relative_intensity": null, "raman_active": false, "kinetic_energy": "F 100%", "motion": "turns HfF₆ groups"}, {"frequency_cm-1": 73, "symmetry": "A1g", "relative_intensity": null, "raman_active": true, "kinetic_energy": "Rb 100%"}, {"frequency_cm-1": 76, "symmetry": "Eg", "relative_intensity": null, "raman_active": true, "kinetic_energy": "F 86%", "motion": "turns HfF₆ groups"}, {"frequency_cm-1": 79, "symmetry": "A2u (∥ c)", "relative_intensity": 7, "raman_active": false, "kinetic_energy": "Rb 63%, Hf 23%"}, {"frequency_cm-1": 86, "symmetry": "Eg", "relative_intensity": null, "raman_active": true, "kinetic_energy": "Rb 86%"}, {"frequency_cm-1": 87, "symmetry": "Eu (⊥ c)", "relative_intensity": 21, "raman_active": false, "kinetic_energy": "Rb 62%, F 22%, Hf 16%"}, {"frequency_cm-1": 147, "symmetry": "Eu (⊥ c)", "relative_intensity": 0, "raman_active": false, "kinetic_energy": "F 100%", "motion": "bends HfF₆ groups"}, {"frequency_cm-1": 154, "symmetry": "A1u", "relative_intensity": null, "raman_active": false, "kinetic_energy": "F 100%", "motion": "bends HfF₆ groups"}, {"frequency_cm-1": 156, "symmetry": "A2u (∥ c)", "relative_intensity": 18, "raman_active": false, "kinetic_energy": "F 74%, Hf 26%", "motion": "bends HfF₆ groups"}, {"frequency_cm-1": 200, "symmetry": "Eu (⊥ c)", "relative_intensity": 30, "raman_active": false, "kinetic_energy": "F 70%, Hf 29%", "motion": "bends HfF₆ groups"}, {"frequency_cm-1": 238, "symmetry": "Eg", "relative_intensity": null, "raman_active": true, "kinetic_energy": "F 100%", "motion": "bends HfF₆ groups"}, {"frequency_cm-1": 255, "symmetry": "A1g", "relative_intensity": null, "raman_active": true, "kinetic_energy": "F 100%", "motion": "bends HfF₆ groups"}, {"frequency_cm-1": 475, "symmetry": "A2u (∥ c)", "relative_intensity": 46, "raman_active": false, "kinetic_energy": "F 87%", "motion": "stretches Hf–F antisymmetrically"}, {"frequency_cm-1": 478, "symmetry": "Eu (⊥ c)", "relative_intensity": 100, "raman_active": false, "kinetic_energy": "F 84%, Hf 16%", "motion": "stretches Hf–F antisymmetrically"}, {"frequency_cm-1": 484, "symmetry": "Eg", "relative_intensity": null, "raman_active": true, "kinetic_energy": "F 100%", "motion": "stretches Hf–F antisymmetrically"}, {"frequency_cm-1": 589, "symmetry": "A1g", "relative_intensity": null, "raman_active": true, "kinetic_energy": "F 100%", "motion": "stretches Hf–F symmetrically"}]}, "ground_state": {"method": "r²SCAN", "program": "dft", "energy_above_hull_meV_per_atom": 0, "magnetic_order": "none"}, "notes_on_the_results": {"notes": ["The Born charges, as means over directions and each element's atoms, are 1.27 for Rb, 4.28 for Hf and −1.14 for F. A line's dipole needn't follow from the mean Born charges, since their principal values run from −1.81 to −0.78 for F."]}, "run_times": {"this_property": ["r²SCAN DFPT Γ-point phonons, permittivity and Born charges with their ground state (9 atoms, 80 k-points, further k-points of its own for the field's response): 15 s on 16 vCPUs (AMD EPYC)."]}}